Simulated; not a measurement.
{"formula": "Ba2CuO2Cl", "space_group": "R-3m", "property": "effective masses", "method": {"name": "r²SCAN without spin–orbit coupling or phonons, as the bare bands' conductivity masses, averaged over each edge's carriers at 300 K", "program": "The DFT code and BoltzTraP2 26.3.1", "known_error": "We have no test on bands as narrow as its holes', whose masses depend strongly on the functional, and whose real carriers often hop as small polarons, while in our tests the electrons' masses of 12 semiconductors were 8% off HSE06's."}, "notes": ["A carrier's mass is the harmonic mean over directions.", "The distance to the next band is the least at one k-point, among the states within 0.1 eV of the edge.", "Values are capped at 50 mₑ. A heavier mass is only rough, and the interpolation's noise can make it far too light.", "Coordinates of k are in the reciprocal axes of the conventional cell.", "The remaining notes are on the crystal's structure and ground state.", "r²SCAN puts Cu's and Ag's filled d levels too high, so such a compound's gap is typically 0.8 to 1.5 eV too narrow, and can close."], "structure": {"cell": {"a": 4.282, "c": 28.382}, "sites": [["Ba", "6c", 0, 0, 0.2456], ["Cu", "3a", 0, 0, 0], ["O", "6c", 0, 0, 0.063], ["Cl", "3b", 0, 0, 0.5]], "relaxed_in": "r²SCAN", "starting_structure": "a measured one from the Crystallography Open Database"}, "values": {"electron_mass_mₑ": 1.3, "electron_masses_by_direction_mₑ": {"in the ab plane": 0.93, "along c": 7.2}, "electron_density_of_states_mass_mₑ": 3.1, "effective_density_of_conduction_states_at_300_K_per_cm3": 1.4e+20, "conduction_bottom_at": "zone-boundary point k = (0.5, 0, 0.5)", "distance_to_the_next_conduction_band_eV": 1.22, "hole_mass_mₑ": 13, "hole_masses_by_direction_mₑ": {"in the ab plane": 8.6, "along c": "over 50"}, "hole_density_of_states_mass_mₑ": 23, "effective_density_of_valence_states_at_300_K_per_cm3": 2.7e+21, "valence_top_at": "zone-boundary point k = (0.5, 0, 0.5)", "distance_to_the_next_valence_band_eV": 0.01}, "ground_state": {"method": "r²SCAN", "program": "dft", "energy_above_hull_meV_per_atom": 0, "magnetic_order": "none"}, "notes_on_the_results": {"notes": ["Holes, whose edge lies at the zone-boundary point k = (0.5, 0, 0.5): 8.64 mₑ in the ab plane and 150 along c, with a harmonic mean of 12.6. Their density-of-states mass, with all bands and valleys, is 22.6 mₑ. At the edge's own wavevector, the next band lies 0.13 eV lower. Among the states within 0.1 eV of the edge, that vertical distance falls to about 0.01 eV."]}, "run_times": {"this_property": ["r²SCAN single point with band energies, 3 runs (6 atoms, 81 k-points): from 10 s (bands at 49 k-points) to 12 s (bands at 139 k-points) on 4 vCPUs (AMD EPYC), summing to 32 s.", "r²SCAN single point with band energies, 2 runs (6 atoms, 81 k-points, bands at 320 k-points): 9 to 11 s each on 16 vCPUs (AMD EPYC).", "BoltzTraP2, band interpolation and Boltzmann transport (6 atoms, 3 bands, 339 irreducible k-points): 7 s on 4 vCPUs (AMD EPYC).", "Together these used 7.9 vCPU-minutes."]}}